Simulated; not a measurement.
{"formula": "Pt3CuAg2", "space_group": "P-3m1", "property": "surface energy and work function", "of": {"face": "(1 0 -1 1)", "termination": "half a plane of Cu, with Pt at 0.43 Å beneath it as cut"}, "method": {"name": "r²SCAN on a slab", "program": "dft", "known_error": "In our r²SCAN tests, work functions were 0.2 eV too low on average and up to 0.7 (37 faces of 16 crystals), and five elements' mean surface energies within 21% of measurement; compounds' are untested."}, "notes": ["The surface stress is rough: in our test on one face of a metal, it went from 0.8 to 1.9 N/m with the mesh and the thickness.", "The cut leaves half of one plane on each side, and a face that ends in a whole plane can have very different values.", "The slab is bare and stoichiometric. A learned potential (PET-OMat) chose its cut and starting positions, from which r²SCAN relaxed it. A reconstruction may have been missed, and no other thickness was tried.", "The values leave out spin–orbit coupling."], "values": {"surface_energy_J_per_m2": 1.53, "work_function_eV": 4.96, "tensile_surface_stress_averaged_over_directions_N_per_m": 2.1, "outer_atoms_move_out_from_slab_middle_A": {"Cu": -0.55}}, "structure": {"cell": {"a": 2.773, "c": 13.713}, "sites": [["Pt", "1a", 0, 0, 0], ["Pt", "2d", "1/3", "2/3", 0.3488], ["Cu", "1b", 0, 0, 0.5], ["Ag", "2d", "1/3", "2/3", 0.8259]], "relaxed_in": "r²SCAN", "starting_structure": "a calculated one from the Open Quantum Materials Database", "slab": {"atoms": 60, "thickness_A": 11.8, "surface_cell": {"a": 2.77, "b": 27.84, "gamma": 90.0}}}, "ground_state": {"method": "r²SCAN", "program": "dft", "energy_above_hull_meV_per_atom": 4, "magnetic_order": "none"}, "notes_on_the_results": {"notes": ["The cut breaks 15.5 Pt–Pt (2.77 Å), 10.4 Ag–Ag (2.77 Å), 10.4 Pt–Ag (2.88 Å), 7.8 Pt–Cu (2.62 Å) and 5.2 Cu–Cu (2.77 Å) bonds per nm², for the two new faces together.", "Another cut of this face gives 1.56 J/m², as the mean of its two sides.", "Another cut of this face gives 1.52 J/m²."]}, "run_times": {"this_property": ["The learned potential PET-OMat, first guess at the structure, which DFT may not use (6 atoms): 8 s on 4 vCPUs (AMD EPYC).", "The learned potential PET-OMat, screening and relaxations of candidate slabs, 3 runs (at most 112 atoms): from 36 s (1 face) to 2.5 min (14 faces) on 16 vCPUs, summing to 4.0 min.", "r²SCAN relaxation in a fixed cell, 2 runs (6 atoms, 169 k-points, cell with vacuum, 4 steps): 11 to 13 s each on 4 vCPUs (Intel Xeon).", "r²SCAN relaxation in a fixed cell, 4 runs (cell with vacuum, 4 steps): from 30 s (30 atoms, 39 k-points) to 5.3 min (60 atoms, 26 k-points) on 16 vCPUs (Intel Xeon), summing to 11 min.", "r²SCAN single point, 5 runs (6 atoms): from 14 s (400 k-points, cell with vacuum) to 91 s (2,240 k-points) on 4 vCPUs (Intel Xeon), summing to 3.8 min.", "r²SCAN single point, 5 runs: from 50 s (30 atoms, 80 k-points, cell with vacuum) to 2.4 min (60 atoms, 40 k-points, cell with vacuum) on 16 vCPUs (Intel Xeon), summing to 7.9 min.", "Together these used 6.3 vCPU-hours.", "These runs were for 6 cuts of its faces together."]}}